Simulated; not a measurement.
{"formula": "RbCuInF6", "space_group": "Imma", "property": "band gap", "method": {"name": "HSE06, without phonons or spin–orbit coupling", "program": "dft", "known_error": "In our tests on 44 magnetic insulators of 3d metals, HSE06 missed the measured gap, mostly an edge of absorption, by 0.7 eV on average, and was usually too wide."}, "notes": ["Excitations within a partly filled d shell can absorb light far below this gap.", "HSE06 with spin–orbit coupling isn't set up here for magnets.", "Spin–orbit coupling, which is left out, may change this gap.", "Coordinates of k are in the reciprocal axes of the conventional cell.", "The remaining notes are on the crystal's structure and ground state.", "r²SCAN can choose the wrong magnetic order, or give one to a crystal that really has none."], "structure": {"cell": {"a": 7.139, "b": 7.782, "c": 10.969}, "sites": [["Rb", "4e", 0, 0.25, 0.5623], ["Cu", "4c", 0.25, 0.25, 0.25], ["In", "4a", 0, 0, 0], ["F", "4e", 0, 0.25, 0.2955], ["F", "4e", 0, 0.25, 0.9256], ["F", "16j", 0.2169, 0.0616, 0.1164]], "relaxed_in": "r²SCAN", "starting_structure": "a calculated one from the Alexandria database"}, "values": {"band_gap_eV": 4.47, "gap_type": "indirect", "valence_top_at": "Γ", "conduction_bottom_at": "zone-boundary point k = (0.5, 0, 0.5)", "least_direct_gap_eV": 4.54, "least_direct_gap_at": "zone-boundary point k = (0.5, 0, 0.5)", "band_gap_with_spin_orbit_eV": null, "sizes_of_the_largest_moments_within_atomic_spheres_μB": {"Cu": 0.82}}, "ground_state": {"method": "r²SCAN", "program": "dft", "energy_above_hull_meV_per_atom": 37, "band_gap_eV": 1.19, "magnetic_order": "antiferromagnetic"}, "run_times": {"this_property": ["HSE06 single point with band energies (18 atoms, 3×3×3 k-mesh, bands at 6 k-points, spin-polarised): 82 s on 16 vCPUs (Intel Xeon)."]}}